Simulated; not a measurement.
{"formula": "ZrRuSb", "space_group": "F-43m", "property": "relaxed structure and formation energy", "method": {"name": "r²SCAN", "program": "dft", "known_error": "On compounds other than oxides and halides in our tests, it missed measured formation enthalpies by 0.06 eV per atom and volumes by 1.6% on average. Its competing phases and elements may have used one too. Put on one zero, their energies agreed within 0.13 meV per atom in nine of ten, but about one magnetic run in fifty ended in another state."}, "notes": ["A learned potential took the relaxation's first steps, and DFT finished it. No distortion of lower symmetry was looked for, except any that an order of spins or orbitals brings, so the crystal may be unstable against one.", "The values with spin–orbit coupling rest on a further run, with no atom moved. All the others leave it out.", "The hull is built from a list of measured and predicted phases of these elements, in the same method. Most of those were relaxed by a learned potential and then loosely by DFT, which in a few left the potential's cell as it was.", "In our tests the cohesive energies of 22 transition metals missed by 0.4 eV per atom on average, and a compound carries its elements' errors in proportion.", "The states at the Fermi level are averaged over about 0.1 eV.", "The formation energy is relative to ω-Zr (lower in r²SCAN than its usual form), hcp Ru and rhombohedral Sb."], "structure": {"cell": {"a": 6.314}, "sites": [["Zr", "4a", 0, 0, 0], ["Ru", "4c", 0.25, 0.25, 0.25], ["Sb", "4b", 0.5, 0.5, 0.5]], "relaxed_in": "r²SCAN", "before_relaxation": {"source": "a calculated one from the Materials Project", "space_group": "F-43m", "cell": {"a": 6.317}, "sites": [["Zr", "4a", 0, 0, 0], ["Ru", "4c", 0.25, 0.25, 0.25], ["Sb", "4b", 0.5, 0.5, 0.5]]}}, "values": {"formation_energy_eV_per_atom": -0.664, "energy_above_hull_meV_per_atom": 60, "cohesive_energy_eV_per_atom": 5.51, "band_gap_eV": 0.0, "states_at_fermi_level_per_eV_per_atom": 1.32, "unenhanced_sommerfeld_coefficient_mJ_per_K2_per_mol_of_atoms": 3.11, "density_g_per_cm3": 8.29, "volume_Å3_per_atom": 20.98, "magnetic_order": "none", "formation_energy_with_spin_orbit_eV_per_atom": -0.661, "band_gap_with_spin_orbit_eV": 0.0, "states_at_fermi_level_with_spin_orbit_per_eV_per_atom": 1.33, "dimensions_of_bonding": 3, "is_polar": false, "nearest_neighbours_Å": {"Ru–Sb": 2.73, "Zr–Ru": 2.73}, "neighbours": {"Zr": "4 Ru at 2.73 Å and 6 Sb at 3.16 Å", "Ru": "4 Zr at 2.73 Å and 4 Sb at 2.73 Å", "Sb": "4 Ru at 2.73 Å and 6 Zr at 3.16 Å"}, "lowest_mixture_of_other_formulas": [{"formula": "Zr2Ru3Sb2", "space_group": "R3m", "share_of_atoms": 0.778, "formation_energy_eV_per_atom": -0.698, "structure_is_from": "OQMD"}, {"formula": "ZrSb", "space_group": "Cmcm", "share_of_atoms": 0.222, "formation_energy_eV_per_atom": -0.814, "structure_is_from": "the Materials Project"}], "energy_above_that_mixture_meV_per_atom": 60}, "notes_on_the_results": {"notes": ["Another structure of this formula, one built by analogy with a form of ZrRuP, in space group Pnma, lies 4 meV per atom above the crystal, which counts as a tie, and its volume is about 8% smaller.", "The relaxed crystal is itself among the listed phases, one from the Materials Project, and the Materials Project or the COD lists a sample in its space group.", "No lower state came from starting with parallel or opposed spins."]}, "run_times": {"relaxation_and_ground_state": ["r²SCAN single point, 11 runs: from 5 s (3 atoms, 5×5×5 k-mesh, spin-polarised) to 17 s (6 atoms, 256 k-points, spin-polarised, light settings) on 4 vCPUs (AMD EPYC), summing to 1.7 min.", "r²SCAN relaxation, 2 runs (3 atoms): 7 s (9×9×9 k-mesh, 4 steps) and 12 s (15×15×15 k-mesh, 3 steps) on 4 vCPUs (AMD EPYC).", "r²SCAN single point with band energies (3 atoms, 9×9×9 k-mesh, bands at 132 k-points): 8 s on 4 vCPUs (AMD EPYC).", "r²SCAN single point with density of states (3 atoms, 13×13×13 k-mesh): 9 s on 4 vCPUs (AMD EPYC).", "r²SCAN+SOC single point with density of states (3 atoms, 13×13×13 k-mesh): 7 s on 16 vCPUs (AMD EPYC).", "Together these used 11 vCPU-minutes."]}}